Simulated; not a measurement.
{"series": "β-Hydride elimination from NMe2 in M(NMe2)4, in the gas", "what_changes": "the central atom, M", "about": "These values are gathered from the members' own records, and the series may have further members that aren't given here. A pair of members is compared in the methods that have both. The methods disagree on it if two put it in opposite orders, each by more than any stated margin, and it's otherwise too close to tell if one is within that margin. Signs are counted likewise. A percentage is null where the mean size is within the margin. Agreement between methods doesn't show that they're right.", "quantities": [{"quantity": "the reaction's enthalpy at 298 K, in kJ/mol", "methods_and_checks": ["Single points, in Gaussian bases, on PBE0-D3(BJ) structures, with shared vibrational and spin–orbit terms. CCSD(T) is in a triple-zeta basis, with MP2's correction to quadruple zeta. A member may never have been made. The check that follows covers only the members that are marked as within it. On 16 measured enthalpies of reductive elimination (of H2, CH4, SiH4 or a halogen, mostly from groups 13 and 14), ωB97M-V is off by a mean of 11 kJ/mol (3.7%), and passes the marks that were set beforehand."], "members": [{"member": "Ti(NMe2)4", "ωB97M-V": 184.2, "PBE0-D3(BJ)": 201.2, "r²SCAN-D4": 197.5, "ωB97M(2)": 191.0, "CCSD(T)": 191.4}, {"member": "Zr(NMe2)4", "ωB97M-V": 184.3, "PBE0-D3(BJ)": 198.2, "r²SCAN-D4": 191.7, "ωB97M(2)": 187.3, "CCSD(T)": 184.8}, {"member": "Hf(NMe2)4", "ωB97M-V": 186.1, "PBE0-D3(BJ)": 198.2, "r²SCAN-D4": 192.2, "ωB97M(2)": 190.0, "CCSD(T)": 188.8}, {"member": "V(NMe2)4", "ωB97M-V": 187.7, "PBE0-D3(BJ)": 203.1, "r²SCAN-D4": 201.1, "ωB97M(2)": 196.8}, {"member": "Mo(NMe2)4", "note": "ωB97M-V's barrier is 26 kJ/mol above CCSD(T)'s 119 (both electronic), so the main value is unsure. The methods disagree on the spin of MoH(NMe2)3: the singlet is lower in ωB97M(2). Every value is for the triplet.", "ωB97M-V": 176.1, "PBE0-D3(BJ)": 180.9, "r²SCAN-D4": 171.0, "ωB97M(2)": 197.4, "CCSD(T)": 181.6}, {"member": "Si(NMe2)4", "ωB97M-V": 167.6, "PBE0-D3(BJ)": 172.3, "r²SCAN-D4": 165.7, "ωB97M(2)": 164.2, "CCSD(T)": 161.2}, {"member": "Ge(NMe2)4", "ωB97M-V": 115.7, "PBE0-D3(BJ)": 120.7, "r²SCAN-D4": 113.7, "ωB97M(2)": 116.5, "CCSD(T)": 114.4}, {"member": "Sn(NMe2)4", "ωB97M-V": 96.0, "PBE0-D3(BJ)": 102.9, "r²SCAN-D4": 96.9, "ωB97M(2)": 98.5, "CCSD(T)": 97.2}, {"member": "Pb(NMe2)4", "note": "In ωB97M-V, the saddle is a mixture of spins (⟨S²⟩ is 0.26, against 0.00 for a pure singlet), and its energy isn't corrected for that. Its own record has more doubts.", "ωB97M-V": 65.9, "PBE0-D3(BJ)": 77.5, "r²SCAN-D4": 75.6, "ωB97M(2)": 73.5, "CCSD(T)": 72.2}], "agreement": {"margin": 4.0, "all methods": {"on_each_member's_sign": {"agree": 9, "disagree": 0}, "on_each_pair's_order": {"agree": 26, "disagree": 3, "too_close_to_tell": 7}}, "PBE0-D3(BJ) against ωB97M-V": {"on_each_member's_sign": {"agree": 9, "disagree": 0}, "on_each_pair's_order": {"agree": 30, "disagree": 0, "too_close_to_tell": 6}, "mean_difference": 10.2, "mean_absolute_difference_as_percent_of_the_mean_size": 6.7, "mean_absolute_difference_in_changes_between_members_as_percent_of_their_mean_size": 11.4}, "r²SCAN-D4 against ωB97M-V": {"on_each_member's_sign": {"agree": 9, "disagree": 0}, "on_each_pair's_order": {"agree": 30, "disagree": 0, "too_close_to_tell": 6}, "mean_difference": 4.64, "mean_absolute_difference_as_percent_of_the_mean_size": 4.4, "mean_absolute_difference_in_changes_between_members_as_percent_of_their_mean_size": 16.4}, "ωB97M(2) against ωB97M-V": {"on_each_member's_sign": {"agree": 9, "disagree": 0}, "on_each_pair's_order": {"agree": 26, "disagree": 3, "too_close_to_tell": 7}, "mean_difference": 5.73, "mean_absolute_difference_as_percent_of_the_mean_size": 4.3, "mean_absolute_difference_in_changes_between_members_as_percent_of_their_mean_size": 15.1}, "CCSD(T) against ωB97M-V": {"on_each_member's_sign": {"agree": 8, "disagree": 0}, "on_each_pair's_order": {"agree": 24, "disagree": 0, "too_close_to_tell": 4}, "mean_difference": 1.96, "mean_absolute_difference_as_percent_of_the_mean_size": 2.6, "mean_absolute_difference_in_changes_between_members_as_percent_of_their_mean_size": 10.0}}}, {"quantity": "the saddle point's enthalpy over the separate reactants at 298 K, in kJ/mol", "methods_and_checks": ["Single points, in Gaussian bases, on PBE0-D3(BJ) structures, with shared vibrational and spin–orbit terms. CCSD(T) is in a triple-zeta basis, with MP2's correction to quadruple zeta. A member may never have been made. The check that follows covers only the members that are marked as within it. A check on 9 measured activation energies (of β-hydride elimination from alkyls of B, Al and Ga, and of the decay of SiH4, Si2H6 and GeH4) missed its marks, as only 5 gave a saddle in PBE0. With ωB97M-V added for such saddles, 9 of the same cases give one, and ωB97M-V is off by a mean of 10 kJ/mol (6.3%), and most on Si2H6, whose saddle lies under its products. Its changes between like molecules are 83% off, and too few are clear for a verdict."], "members": [{"member": "Ti(NMe2)4", "ωB97M-V": 196.7, "PBE0-D3(BJ)": 205.6, "r²SCAN-D4": 198.1, "ωB97M(2)": 197.1, "CCSD(T)": 194.8}, {"member": "Zr(NMe2)4", "note": "In enthalpy the saddle lies below the separate products, so parting those takes more than this barrier.", "ωB97M-V": 165.4, "PBE0-D3(BJ)": 176.5, "r²SCAN-D4": 167.8, "ωB97M(2)": 168.4, "CCSD(T)": 165.2}, {"member": "Hf(NMe2)4", "note": "In enthalpy the saddle lies below the separate products, so parting those takes more than this barrier.", "ωB97M-V": 171.1, "PBE0-D3(BJ)": 180.9, "r²SCAN-D4": 170.4, "ωB97M(2)": 173.3, "CCSD(T)": 173.1}, {"member": "V(NMe2)4", "ωB97M-V": 202.7, "PBE0-D3(BJ)": 211.6, "r²SCAN-D4": 200.4, "ωB97M(2)": 197.1}, {"member": "Mo(NMe2)4", "note": "The saddle is a singlet, and leads to products of that spin or to their complex. Reaching the triplet product needs a change of spin, and a saddle in that spin may lie lower. In enthalpy the saddle lies below the separate products, so parting those takes more than this barrier. ωB97M-V's barrier is 26 kJ/mol above CCSD(T)'s 119 (both electronic), so the main value is unsure. Its own record has more doubts.", "ωB97M-V": 133.2, "PBE0-D3(BJ)": 120.5, "r²SCAN-D4": 95.2, "ωB97M(2)": 115.5, "CCSD(T)": 107.0}, {"member": "Si(NMe2)4", "ωB97M-V": 333.8, "PBE0-D3(BJ)": 324.2, "r²SCAN-D4": 314.7, "ωB97M(2)": 335.3, "CCSD(T)": 334.8}, {"member": "Ge(NMe2)4", "ωB97M-V": 309.6, "PBE0-D3(BJ)": 297.5, "r²SCAN-D4": 281.5, "ωB97M(2)": 310.6, "CCSD(T)": 311.2}, {"member": "Sn(NMe2)4", "ωB97M-V": 230.5, "PBE0-D3(BJ)": 222.5, "r²SCAN-D4": 204.6, "ωB97M(2)": 232.5, "CCSD(T)": 231.7}, {"member": "Pb(NMe2)4", "note": "In ωB97M-V, the saddle is a mixture of spins (⟨S²⟩ is 0.26, against 0.00 for a pure singlet), and its energy isn't corrected for that. The DFT code warned of the saddle in r²SCAN-D4 (changed spin), so that method's value is less sure.", "ωB97M-V": 161.8, "PBE0-D3(BJ)": 121.6, "r²SCAN-D4": 92.5, "ωB97M(2)": 162.3, "CCSD(T)": 143.2}], "agreement": {"margin": 4.0, "all methods": {"on_each_member's_sign": {"agree": 9, "disagree": 0}, "on_each_pair's_order": {"agree": 32, "disagree": 0, "too_close_to_tell": 4}}, "PBE0-D3(BJ) against ωB97M-V": {"on_each_member's_sign": {"agree": 9, "disagree": 0}, "on_each_pair's_order": {"agree": 34, "disagree": 0, "too_close_to_tell": 2}, "mean_difference": -4.88, "mean_absolute_difference_as_percent_of_the_mean_size": 6.4, "mean_absolute_difference_in_changes_between_members_as_percent_of_their_mean_size": 23.7}, "r²SCAN-D4 against ωB97M-V": {"on_each_member's_sign": {"agree": 9, "disagree": 0}, "on_each_pair's_order": {"agree": 32, "disagree": 0, "too_close_to_tell": 4}, "mean_difference": -20.0, "mean_absolute_difference_as_percent_of_the_mean_size": 9.8, "mean_absolute_difference_in_changes_between_members_as_percent_of_their_mean_size": 34.3}, "ωB97M(2) against ωB97M-V": {"on_each_member's_sign": {"agree": 9, "disagree": 0}, "on_each_pair's_order": {"agree": 34, "disagree": 0, "too_close_to_tell": 2}, "mean_difference": -1.41, "mean_absolute_difference_as_percent_of_the_mean_size": 1.8, "mean_absolute_difference_in_changes_between_members_as_percent_of_their_mean_size": 7.8}, "CCSD(T) against ωB97M-V": {"on_each_member's_sign": {"agree": 8, "disagree": 0}, "on_each_pair's_order": {"agree": 27, "disagree": 0, "too_close_to_tell": 1}, "mean_difference": -5.14, "mean_absolute_difference_as_percent_of_the_mean_size": 3.1, "mean_absolute_difference_in_changes_between_members_as_percent_of_their_mean_size": 13.1}}}]}